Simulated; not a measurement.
{"formula": "V3MoRu2", "space_group": "P4/mmm", "property": "orbital make-up of the electronic states", "method": {"name": "r²SCAN, with Löwdin's projections of the states", "program": "our DFT code", "known_error": "In our tests on 61 crystals, our DFT code and VASP agreed within 0.05 eV on a centre and 1 point on a share nine times in ten, but another choice of orbitals often changes a share by 10 to 60% of itself, and typically moves a centre by 0.1 eV, or by 0.3 for an early metal's d and 0.7 for a metal's p."}, "notes": ["Our DFT code projects the states on free atoms' orbitals, made orthogonal by Löwdin's method, and our own script averages over energy, so counts and shares are approximate.", "A shell's centre is the mean energy of the middle 80% of its filled states, over all its element's atoms, and its marks are the means around their 10% and 90% points. Its count includes its share of the bonds, so a formally empty shell has one too.", "Energies are from the Fermi level, and states are counted down to −12 eV, or −17 for V 3d and Mo 4d. A shell may have gaps between its marks, so its centre is a mean and needn't be a level. Weight in a distant band can pull a mark far out, and the centre too.", "Densities of states are of both spins, and are converged to about 5%, except beside narrow peaks and in dips. Those at the Fermi level are averaged over about 0.1 eV, so beside a steep edge they take in its tail.", "The rest of the states lies in shells that aren't named, such as most elements' outer s, or in no orbital, as between the atoms. Most metals' empty p shells aren't projected on, so their neighbours' counts and shares take in part of that weight.", "The remaining notes are on the crystal's structure and ground state.", "r²SCAN can give a metal moments that are too large, or that the real one lacks, and can choose the wrong order."], "caution": "The crystal's structure or ground state is in some doubt; see the notes after the results.", "values": {"filled_shells": {"V 3d": {"electrons_per_atom": 3.8, "centre_eV": -2.54, "lower_mark_eV": -4.6, "upper_mark_eV": -0.6}, "Mo 4d": {"electrons_per_atom": 5.4, "centre_eV": -2.7, "lower_mark_eV": -4.5, "upper_mark_eV": -0.9}, "Ru 4d": {"electrons_per_atom": 7.3, "centre_eV": -3.45, "lower_mark_eV": -5.0, "upper_mark_eV": -1.6}}, "states_at_the_fermi_level_per_eV_per_atom": 0.73, "mean_states_per_eV_per_atom_in_ranges_from_the_fermi_level": {"−1.5 to 0 eV": 0.66, "−0.3 to 0 eV": 0.58, "0 to 0.3 eV": 0.99, "0 to 1.5 eV": 1.54}, "shares_at_the_fermi_level_percent": {"V 3d": 67, "Ru 4d": 21, "Mo 4d": 4, "the rest": 7}, "states_at_the_fermi_level_per_eV_per_atom_of_its_element": {"V 3d": 0.97, "Mo 4d": 0.18, "Ru 4d": 0.46}}, "structure": {"cell": {"a": 3.008, "c": 9.067}, "sites": [["V", "1a", 0, 0, 0], ["V", "2g", 0, 0, 0.3351], ["Mo", "1d", 0.5, 0.5, 0.5], ["Ru", "2h", 0.5, 0.5, 0.1653]], "relaxed_in": "r²SCAN", "starting_structure": "a calculated one from the Alexandria database"}, "ground_state": {"method": "r²SCAN", "program": "our DFT code", "energy_above_hull_meV_per_atom": 23, "magnetic_order": "ferromagnetic"}, "notes_on_the_results": {"notes": ["Within 1.5 eV of the Fermi level the density of states, per eV and atom and averaged over about 0.1 eV, is highest (1.95) at +0.65 eV. Within 1.5 eV of the Fermi level it is lowest (0.41) at −0.35 eV.", "The remaining notes are on the crystal's structure and ground state.", "Another structure of this formula, one from Alexandria in space group Cmmm, lies 17 meV per atom below the crystal."]}, "run_times": {"this_property": ["Our DFT code, r²SCAN single point with density of states (6 atoms, 576 k-points, 3,872-point k-mesh for the density of states, spin-polarised): 35 s on 16 vCPUs (Intel Xeon)."]}}